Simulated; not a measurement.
{"material": "amorphous SiO₂/largely crystalline HfO₂ with an oxide layer of 50% Al and 50% Mg", "family": "dipole layers between amorphous silica and largely crystalline hafnia", "design": {"dopant": "Al", "codopant": "Mg", "share": 50}, "added_cations_1e14_per_cm2": {"Al": 3.63, "Mg": 3.63}, "method": "Learned potentials made this structure. NEP89 quenched the two films, and PET-MAD relaxed them, and then, with every mass set to 25 u, melted the middle of the stack at 5000 K, held it at 3200 K for 4.5 ps, cooled it to 1400 K in 9 ps and then to 100 K, and relaxed it. r²SCAN at 500 eV (PAW, Γ point, dipole correction) then relaxed it for up to 12 steps, towards 0.12 eV/Å. Atoms tagged 0 stayed where the potentials put them, and those tagged 2 moved as one body. The undoped stacks' and crystalline oxides' values were calculated beforehand in the DFT code, with the same PAW files. A threshold shift is the vacuum step of a blank, which is the same stack with a layer of HfO₂, less this stack's.", "check_against_measurements": "This method missed its check: for six elements, differences between mean shifts were 0.32 V off, where 0.25 was allowed and predicting no change gives 0.44. That supports a large change's direction, and not its size. The other quantities are unchecked. Measured with Al alone, in other stacks: +40 mV for each 10¹⁴/cm² (Suarez-Segovia et al., IEEE Electron Device Letters), and +0.12 V for 0.56 nm of its oxide (Zheng et al., IEEE Transactions on Electron Devices, 2022).", "limits": "There is no silicon channel, gate metal or fixed charge, and the layer was put at the interface by hand. The potentials have no explicit long-range electrostatics. PET-MAD's energies favour large dipoles more than r²SCAN's do, so it probably exaggerates differences between layers. The slab's free faces can set its gap. The melt's height is fixed by an assumed volume for each oxide, which the added thickness mostly repeats.", "note": "This is one small glass. Its step scatters from glass to glass by 0.6 to 1.2 V, depending on the layer, so only the mean of many is a prediction. A state's shares are as the DFT code divides it among the atoms, and another division would give other shares.", "zero_of_the_shifts": "The blank only adds HfO₂ to HfO₂, which should shift nothing, yet its vacuum step lies 0.26 ± 0.05 V from that of the stack with no layer, for an unknown cause. So the zero of these shifts is unsure by about that much, and those from the blank were mostly more negative than the measured ones.", "threshold_shift_of_all_cells_V": {"mean": -0.264, "standard_error": 0.083, "cells": 128, "mean_from_the_stack_with_no_layer": 0.0}, "r2SCAN": {"vacuum_step_hafnia_less_silica_eV": -0.818, "slab_gap_eV": 4.355, "highest_filled_state_shares": {"O": 0.95, "Si": 0.0, "Hf": 0.05, "Al": 0.0, "Mg": 0.0}, "lowest_empty_state_shares": {"O": 0.59, "Si": 0.09, "Hf": 0.2, "Al": 0.03, "Mg": 0.09}, "threshold_shift_V": 0.05, "largest_force_left_eV_per_angstrom": 0.1, "dopants": {"Al": {"effective_coordination_number": 4.27, "oxygen_bond_angstrom": 1.808, "share_of_its_oxygens_on_Si": 0.41, "share_of_its_oxygens_on_Hf": 0.59}, "Mg": {"effective_coordination_number": 3.7, "oxygen_bond_angstrom": 1.994, "share_of_its_oxygens_on_Si": 0.71, "share_of_its_oxygens_on_Hf": 0.35}}, "Si_O_Si_bridges": 40, "oxygens_on_one_Si": 16, "O_O_bonds": 0}, "structure_from_the_learned_potentials": {"cell_angstrom": [10.5, 10.5, 28.0], "elements": "O Si Si O O Si Si O O Si O O O O O O Si Si O O O O O Si O O O O O Si O O Si Si Si O O O O O Si O Si O O Si O Si O O O O O O Si Si Si O Si O Si O O O O O Si Si Si O O O O O Hf O O O O O Hf O Hf O Hf O O O O Hf O O O O O Hf O Hf Hf O Hf O O Hf Hf O O O O Hf O O Hf O O Hf Hf O Hf Hf O Hf Hf O O O Hf O O O O Hf O Hf O O Hf Hf O O O O O O O O O O Al Mg O O O Al Mg O Mg O Al Al Mg O", "tags": "100010010110110111110011000011111010011100101100100110011100101100100111222212212121221211222221122221211212112212211212111111212112211222111111111111111111111111", "positions_angstrom": [[1.043, 2.21, 10.544], [0.858, 0.258, 6.409], [0.683, 7.931, 6.061], [0.767, 7.976, 7.691], [7.584, 4.402, 12.554], [5.648, 7.048, 6.316], [1.409, 3.101, 6.474], [1.535, 8.156, 11.758], [6.904, 7.275, 5.263], [4.458, 1.77, 11.334], [9.702, 8.719, 12.624], [8.52, 2.298, 7.937], [3.481, 1.939, 12.69], [5.576, 2.943, 11.546], [2.857, 6.079, 7.781], [5.294, 0.394, 11.401], [2.521, 8.181, 15.225], [7.067, 2.926, 12.176], [9.811, 6.677, 10.951], [2.346, 8.972, 9.486], [10.346, 3.455, 6.216], [1.143, 9.414, 5.527], [0.725, 10.124, 17.296], [10.451, 8.139, 11.32], [4.306, 6.373, 5.66], [8.108, 4.556, 6.715], [7.948, 8.412, 7.348], [8.141, 2.042, 5.463], [6.816, 8.696, 11.79], [8.146, 3.043, 9.384], [7.258, 2.014, 13.514], [0.712, 5.614, 9.078], [1.189, 5.458, 14.182], [8.178, 8.204, 5.727], [5.706, 9.366, 10.918], [1.36, 10.481, 7.932], [1.685, 6.778, 5.533], [3.566, 1.821, 9.983], [6.202, 9.456, 9.332], [2.233, 8.094, 16.838], [8.206, 0.493, 6.017], [6.148, 6.028, 7.464], [7.09, 6.603, 16.009], [6.993, 0.261, 7.112], [2.05, 6.77, 14.588], [2.83, 8.103, 10.73], [1.627, 2.932, 8.061], [8.802, 3.104, 6.54], [10.286, 9.07, 9.959], [5.395, 8.51, 7.045], [6.852, 3.969, 8.966], [9.371, 4.059, 9.969], [2.949, 6.561, 10.342], [9.749, 0.4, 6.531], [2.838, 5.842, 6.187], [2.205, 2.698, 9.596], [9.743, 5.666, 9.692], [4.506, 3.625, 14.537], [6.639, 9.308, 7.78], [1.596, 1.596, 5.841], [3.164, 3.197, 13.838], [2.412, 4.269, 5.901], [4.262, 8.61, 11.203], [8.004, 2.275, 10.849], [9.667, 7.594, 5.538], [8.064, 9.692, 5.022], [2.341, 5.593, 9.23], [0.899, 9.18, 8.782], [7.376, 5.182, 8.032], [8.487, 6.098, 8.779], [2.065, 2.19, 14.662], [2.814, 4.19, 9.828], [4.57, 6.515, 21.166], [4.24, 8.264, 22.977], [3.091, 10.015, 22.551], [7.049, 4.765, 22.931], [8.712, 4.089, 18.444], [9.493, 8.268, 22.974], [7.091, 10.018, 20.972], [0.375, 2.738, 17.2], [0.428, 1.265, 21.445], [10.278, 5.907, 13.536], [5.684, 4.764, 21.453], [0.73, 4.525, 15.472], [3.094, 3.014, 22.549], [1.796, 4.77, 22.927], [5.988, 2.983, 17.156], [7.097, 6.509, 20.97], [4.45, 0.846, 15.462], [7.093, 10.137, 18.876], [4.567, 3.015, 21.158], [4.566, 10.018, 21.167], [9.818, 6.518, 21.162], [1.795, 1.265, 22.917], [9.492, 4.77, 22.978], [2.172, 9.834, 18.769], [8.788, 9.522, 18.02], [8.347, 6.515, 22.554], [5.682, 1.267, 21.456], [9.49, 1.261, 22.973], [8.346, 3.016, 22.56], [3.205, 8.163, 19.362], [1.842, 3.019, 20.965], [1.821, 2.882, 18.768], [0.094, 2.548, 14.983], [7.098, 3.016, 20.973], [5.763, 1.296, 19.29], [9.818, 3.019, 21.169], [0.584, 1.267, 19.342], [9.794, 0.98, 17.762], [9.812, 10.015, 21.156], [7.051, 8.265, 22.923], [9.665, 4.886, 16.975], [1.842, 10.012, 20.964], [1.846, 6.514, 20.965], [7.123, 3.082, 18.908], [4.617, 7.905, 17.962], [4.236, 1.27, 22.977], [5.65, 9.726, 15.494], [3.094, 6.514, 22.552], [3.532, 3.336, 17.705], [4.601, 1.418, 17.49], [1.912, 6.574, 18.822], [3.766, 6.029, 17.955], [1.131, 4.726, 19.263], [6.041, 5.407, 16.428], [0.433, 4.769, 21.45], [1.758, 9.456, 14.423], [1.799, 8.267, 22.922], [8.974, 1.482, 15.914], [0.669, 8.266, 19.214], [8.345, 10.014, 22.553], [7.048, 1.269, 22.932], [10.138, 8.263, 17.2], [6.001, 8.416, 19.252], [4.238, 4.761, 22.972], [0.432, 8.269, 21.446], [5.68, 8.266, 21.453], [4.064, 9.797, 17.568], [8.292, 1.351, 19.001], [5.755, 4.556, 19.262], [9.82, 8.618, 15.335], [6.399, 0.207, 17.066], [8.479, 6.631, 16.911], [8.521, 4.228, 15.4], [7.54, 6.566, 14.432], [9.882, 3.337, 13.335], [4.06, 8.586, 14.903], [0.025, 9.478, 14.022], [10.09, 2.8, 11.505], [2.205, 4.442, 13.346], [3.018, 1.182, 18.79], [7.299, 9.878, 14.399], [8.81, 4.916, 13.745], [6.323, 3.708, 15.28], [6.213, 7.948, 16.462], [2.99, 0.496, 14.214], [10.004, 0.662, 13.83], [8.281, 0.84, 14.37], [4.876, 4.592, 17.698], [7.828, 8.213, 13.298], [0.416, 6.384, 17.436]]}, "structure_after_r2SCAN": {"cell_angstrom": [10.5, 10.5, 28.0], "elements": "O Si Si O O Si Si O O Si O O O O O O Si Si O O O O O Si O O O O O Si O O Si Si Si O O O O O Si O Si O O Si O Si O O O O O O Si Si Si O Si O Si O O O O O Si Si Si O O O O O Hf O O O O O Hf O Hf O Hf O O O O Hf O O O O O Hf O Hf Hf O Hf O O Hf Hf O O O O Hf O O Hf O O Hf Hf O Hf Hf O Hf Hf O O O Hf O O O O Hf O Hf O O Hf Hf O O O O O O O O O O Al Mg O O O Al Mg O Mg O Al Al Mg O", "tags": "100010010110110111110011000011111010011100101100100110011100101100100111222212212121221211222221122221211212112212211212111111212112211222111111111111111111111111", "positions_angstrom": [[1.079, 2.103, 10.503], [0.858, 0.258, 6.409], [0.683, 7.931, 6.061], [0.767, 7.976, 7.691], [7.499, 4.387, 12.414], [5.648, 7.048, 6.316], [1.409, 3.101, 6.474], [1.495, 8.095, 11.696], [6.904, 7.275, 5.263], [4.456, 1.72, 11.21], [9.637, 8.716, 12.489], [8.52, 2.298, 7.937], [3.424, 1.895, 12.505], [5.536, 2.92, 11.397], [2.857, 6.079, 7.781], [5.318, 0.366, 11.354], [2.438, 8.102, 14.987], [7.006, 2.91, 12.064], [9.788, 6.654, 10.885], [2.341, 8.946, 9.474], [10.346, 3.455, 6.216], [1.143, 9.414, 5.527], [0.621, 10.013, 17.047], [10.423, 8.105, 11.242], [4.306, 6.373, 5.66], [8.108, 4.556, 6.715], [7.948, 8.412, 7.348], [8.141, 2.042, 5.463], [6.762, 8.568, 11.728], [8.136, 3.036, 9.365], [7.143, 2.023, 13.43], [0.738, 5.575, 9.076], [1.109, 5.384, 13.99], [8.178, 8.204, 5.727], [5.683, 9.32, 10.894], [1.36, 10.481, 7.932], [1.685, 6.778, 5.533], [3.597, 1.757, 9.835], [6.192, 9.436, 9.32], [2.139, 7.999, 16.591], [8.206, 0.493, 6.017], [6.148, 6.028, 7.464], [7.019, 6.474, 15.813], [6.993, 0.261, 7.112], [1.996, 6.695, 14.336], [2.818, 8.068, 10.713], [1.627, 2.932, 8.061], [8.802, 3.104, 6.54], [10.262, 9.082, 9.92], [5.395, 8.51, 7.045], [6.852, 3.969, 8.966], [9.377, 4.019, 9.944], [2.989, 6.534, 10.321], [9.749, 0.4, 6.531], [2.838, 5.842, 6.187], [2.223, 2.648, 9.565], [9.758, 5.619, 9.657], [4.4, 3.569, 14.358], [6.639, 9.308, 7.78], [1.596, 1.596, 5.841], [3.067, 3.136, 13.649], [2.412, 4.269, 5.901], [4.213, 8.635, 11.214], [7.975, 2.222, 10.792], [9.667, 7.594, 5.538], [8.064, 9.692, 5.022], [2.364, 5.552, 9.229], [0.899, 9.18, 8.782], [7.376, 5.182, 8.032], [8.513, 6.075, 8.746], [1.972, 2.115, 14.447], [2.819, 4.143, 9.837], [4.45, 6.366, 20.893], [4.12, 8.115, 22.704], [2.972, 9.865, 22.278], [6.929, 4.616, 22.658], [8.618, 3.932, 18.244], [9.373, 8.118, 22.701], [6.972, 9.869, 20.699], [0.285, 2.621, 16.966], [0.308, 1.116, 21.172], [10.196, 5.871, 13.386], [5.565, 4.615, 21.18], [0.683, 4.453, 15.286], [2.975, 2.865, 22.276], [1.677, 4.621, 22.654], [5.893, 2.837, 16.895], [6.978, 6.36, 20.697], [4.382, 0.735, 15.196], [6.982, 9.991, 18.617], [4.448, 2.866, 20.885], [4.446, 9.868, 20.894], [9.699, 6.369, 20.888], [1.676, 1.116, 22.644], [9.372, 4.621, 22.705], [2.074, 9.706, 18.507], [8.687, 9.408, 17.782], [8.228, 6.366, 22.281], [5.563, 1.118, 21.183], [9.37, 1.111, 22.7], [8.226, 2.867, 22.286], [3.107, 8.03, 19.087], [1.722, 2.87, 20.692], [1.729, 2.752, 18.515], [-0.005, 2.498, 14.801], [6.978, 2.866, 20.7], [5.647, 1.151, 19.023], [9.698, 2.87, 20.896], [0.485, 1.141, 19.082], [9.682, 0.86, 17.54], [9.692, 9.866, 20.883], [6.931, 8.115, 22.65], [9.606, 4.772, 16.825], [1.722, 9.863, 20.691], [1.727, 6.365, 20.692], [7.01, 2.941, 18.647], [4.5, 7.787, 17.676], [4.117, 1.12, 22.704], [5.578, 9.62, 15.226], [2.974, 6.365, 22.279], [3.433, 3.209, 17.449], [4.496, 1.285, 17.239], [1.822, 6.44, 18.563], [3.659, 5.9, 17.676], [1.0, 4.591, 18.97], [5.975, 5.271, 16.192], [0.313, 4.62, 21.177], [1.672, 9.402, 14.234], [1.679, 8.118, 22.648], [8.877, 1.395, 15.713], [0.572, 8.142, 18.95], [8.226, 9.865, 22.28], [6.929, 1.12, 22.659], [10.033, 8.153, 16.973], [5.881, 8.276, 18.973], [4.119, 4.611, 22.699], [0.312, 8.119, 21.173], [5.561, 8.117, 21.18], [3.951, 9.681, 17.298], [8.17, 1.207, 18.759], [5.633, 4.409, 18.996], [9.692, 8.562, 15.117], [6.291, 0.065, 16.812], [8.384, 6.513, 16.741], [8.493, 4.123, 15.246], [7.53, 6.434, 14.254], [9.785, 3.318, 13.17], [3.978, 8.481, 14.659], [-0.056, 9.473, 13.874], [10.081, 2.644, 11.424], [2.101, 4.364, 13.126], [2.914, 1.053, 18.532], [7.244, 9.827, 14.174], [8.724, 4.893, 13.61], [6.253, 3.555, 15.04], [6.128, 7.826, 16.185], [2.908, 0.43, 13.982], [9.92, 0.647, 13.613], [8.191, 0.793, 14.181], [4.771, 4.464, 17.424], [7.843, 8.119, 13.198], [0.338, 6.297, 17.185]]}, "run_times": ["melt and quench of 2 cells with the learned potential PET-MAD, 64 runs (162 atoms): 2,383 to 5,736 s each on 4 vCPUs (AMD EPYC, Intel Xeon).", "r²SCAN relaxation, 128 runs (162 atoms): 90 to 1,083 s each on 16 vCPUs (AMD EPYC, Intel Xeon).", "HSE06 single point, 4 runs (162 atoms): 473 to 665 s each on 16 vCPUs (AMD EPYC, Intel Xeon)."]}